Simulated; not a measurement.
{"material": "amorphous Ca₀.₆Sc₀.₄O₁.₂ on GaN", "family": "amorphous insulators on GaN and silicon carbide", "design": {"channel": "GaN", "host": "Ca", "guest": "Sc", "share": 0.4, "nitrogen": 0}, "what": "band alignment of amorphous Ca₀.₆Sc₀.₄O₁.₂ on GaN(0001)", "method": "The line-up is the mean of 10 stacks in r²SCAN, and the insulator's edges are the median of 6 vibrating cells in dielectric-dependent PBE0. All were quenched with the learned potential PET-MAD. The channel's edges are HSE06's, with spin–orbit coupling. The code is our DFT code, but for the channel's lattice and spin–orbit shift and the permittivity, which are VASP's. The interfaces are abrupt, with no interlayer. A stack has a gap if r²SCAN gives it over 0.3 eV at its one k-point. The others are averaged in, and the barriers are unsound if they are the majority. The optical permittivity is from r²SCAN in VASP.", "check_against_measurements": {"summary": "Barriers for holes were compared with 18 photoemission values from three groups, mostly of simple oxides on GaN. A change of insulator within one group's values was 0.63 eV off, against 1.03 eV for predicting no change, but among the metal oxides alone it was hardly better than predicting no change. Barriers for electrons failed the same check (1.6 eV off, no better than no change), and oxynitrides, the interface's own dipole and the other properties are unchecked.", "properties": {"barrier for holes": {"bar": "missed, with an error in a change of 0.63 eV, where 0.5 was allowed and predicting no change gives 1.03", "least_change_taken_as_resolved": "0.65 eV"}}, "failed": {"barrier for electrons": "an error in a change of 1.63 eV, against a bar of 0.50 and 1.60 for predicting no change"}}, "known_limit": "Against 12 measured cases on GaN and SiC, ten of this method's conduction edges were within about 0.8 eV, as often high as low. MgO's was about 3 eV too low, and that of an oxide of Al and Ti 1.5 eV too high. So a change in the barrier for electrons between insulators was no better than predicting none.", "caveats": ["By our own rule, a cell is partly crystallised if its cations' strongest Bragg peak is over half a perfect crystal's. Glassy ones have 0.15 to 0.4 of it, and some lie between.", "The hybrid's gaps of these glasses can miss those of real films by about 2 eV either way. Silica's is 9.9 eV against a measured 8.9 (Afanas'ev and Stesmans, 2000), and MgO's barriers on GaN are 2.3 eV for holes and 0.1 for electrons, against a measured 1.2 and 2.8 (Supardan and colleagues, 2019)."], "percent_of_stacks_with_a_gap": 100.0, "channel_gap_ev": 3.154, "values": {"electron_barrier_ev": 1.36, "hole_barrier_ev": 1.004, "insulator_gap_ev": 5.518}, "standard_errors_of_sampling": {"electron_barrier_ev": 0.187, "hole_barrier_ev": 0.172, "insulator_gap_ev": 0.152}, "partly_crystallised_but_counted_with_the_rest": {"stacks": "0 of 10", "cells_of_the_glass": "1 of 6"}, "definitions": "The barrier for holes is the channel's valence edge less the insulator's, and that for electrons is the insulator's conduction edge less the channel's. By our own rule, the glass's valence edge passes over one filled level for every 20 anions, which in oxides usually puts it 0.2 to 0.7 eV under the highest, and with nitrogen can put it further. Its conduction edge passes over up to as many empty levels that are spread over fewer than ten atoms.", "run_times": ["r²SCAN and HSE06 on the channel's crystal in our DFT code (4 atoms): 11 s on 16 vCPUs (Intel Xeon).", "melt, quench and vibrations of the glass with PET-MAD, 6 runs (110 atoms): 2,380 to 2,466 s each on 4 vCPUs (AMD EPYC).", "r²SCAN relaxation of the glass in our DFT code, 6 runs (110 atoms): 155 to 842 s each on 16 vCPUs (Intel Xeon).", "levels of the glass in our DFT code, once with HSE06 and twice with dielectric-dependent PBE0, 6 runs (110 atoms): 459 to 2,198 s each on 16 vCPUs (Intel Xeon).", "melt and quench of the insulator on the channel with PET-MAD, 10 runs (287 atoms): 1,112 to 1,714 s each on 16 vCPUs (AMD EPYC, Intel Xeon).", "r²SCAN relaxation of the stack in our DFT code, 10 runs (377 atoms): 511 to 2,278 s each on 16 vCPUs (Intel Xeon)."]}